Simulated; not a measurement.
{"formula": "Mg8Ni2Pt", "space_group": "C2/m", "property": "electric field gradients and quadrupole couplings", "method": {"name": "r²SCAN", "program": "our DFT code", "known_error": "These runs use's own PAW data, which differ from the ground state's."}, "notes": ["The gradients are for atoms at rest. Vzz is the tensor's principal value of largest size. A coupling is the size of eQVzz/h, for the isotope's tabulated quadrupole moment Q (Stone, IAEA, INDC(NDS)-0833, 2021). A site's number counts its element's sites in the structure's order.", "Spin–orbit coupling is left out, which can move the gradients at and beside Pt. In our tests it moved some heavy elements' by next to nothing, and Bi's in Bi₂Se₃ by over half.", "We haven't compared a gradient at Pt with measurement, so the known error doesn't cover it."], "caution": "Some of these results are doubtful; see the notes after them.", "values": {"sites": {"Mg1": {"Vzz_1e21_V_per_m2": 2.17, "asymmetry": 0.34, "isotope": "25Mg", "quadrupole_coupling_size_MHz": 10.4, "highest_NQR_line_MHz": 3.06}, "Mg2": {"Vzz_1e21_V_per_m2": -0.49, "asymmetry": 0.81, "isotope": "25Mg", "quadrupole_coupling_size_MHz": 2.37, "highest_NQR_line_MHz": 0.647}, "Mg3": {"Vzz_1e21_V_per_m2": -0.6, "asymmetry": 0.76, "isotope": "25Mg", "quadrupole_coupling_size_MHz": 2.89, "highest_NQR_line_MHz": 0.796}, "Mg4": {"Vzz_1e21_V_per_m2": 1.15, "asymmetry": 0.07, "isotope": "25Mg", "quadrupole_coupling_size_MHz": 5.53, "highest_NQR_line_MHz": 1.66}, "Ni": {"Vzz_1e21_V_per_m2": 1.35, "asymmetry": 0.17, "isotope": "61Ni", "quadrupole_coupling_size_MHz": 5.28, "highest_NQR_line_MHz": 2.65}, "Pt": {"Vzz_1e21_V_per_m2": -6.24, "asymmetry": 0.2, "Vzz_axis": "at 69° to its shortest bond (to Mg)"}}}, "structure": {"cell": {"a": 14.859, "b": 4.416, "c": 6.363, "beta": 110.92}, "sites": [["Mg", "4i", 0.1064, 0, 0.4492], ["Mg", "4i", 0.1696, 0, 0.9382], ["Mg", "4i", 0.3146, 0, 0.7319], ["Mg", "4i", 0.4726, 0, 0.2307], ["Ni", "4i", 0.3131, 0, 0.3217], ["Pt", "2a", 0, 0, 0]], "relaxed_in": "r²SCAN", "starting_structure": "a calculated one from the Alexandria database"}, "ground_state": {"method": "r²SCAN", "program": "our DFT code", "energy_above_hull_meV_per_atom": 71, "magnetic_order": "none"}, "notes_on_the_results": {"notes": ["At Pt, a coarser mesh of k-points changes the gradient by 7%.", "By Löwdin's projections in our DFT code, Pt's d orbitals hold 9.53 electrons, and dxy + dx²−y² − (dxz + dyz)/2 − dz² is +0.01, with z along the axis of Vzz. These counts move charge from anions to cations, so they compare only between sites with like neighbours, and to about 0.03 electron. A positive imbalance makes Vzz more positive, but uneven p orbitals, which aren't counted, often outweigh it.", "The gradient at Pt is what is left of large parts that cancel.", "The gradient at Ni is less sure than the known error says. In our repeats of gradients over 0.3 × 10²¹ V/m² that passed our other checks, our DFT code's and VASP's sizes differed by over a quarter at 17 of 48 sites of Ni, against 4% of the sites of most other elements.", "At Mg1, Mg2, Mg3, Mg4 and Ni, a coarser mesh of k-points may change the gradient by up to a quarter, or by 0.04 × 10²¹ V/m² where it is small.", "Where the asymmetry is near 1, Vzz's sign and axis say little."]}, "run_times": {"this_property": ["Our DFT code, r²SCAN single point with electric field gradients (11 atoms, 1,080 k-points): 2.6 min on 4 vCPUs (Intel Xeon).", "Our DFT code, r²SCAN single point with electric field gradients on a coarser k-mesh as a check (11 atoms, 480 k-points): 30 s on 4 vCPUs (Intel Xeon).", "Our DFT code, r²SCAN single point (11 atoms, 480 k-points): 15 s on 16 vCPUs (AMD EPYC).", "Together these used 16 vCPU-minutes."]}}